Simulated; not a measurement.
{"formula": "La3YO6", "space_group": "R-3", "property": "point defect", "of": {"defect": "Nd on La's site"}, "method": {"name": "HSE06 supercell at one k-point, with the atoms held where r²SCAN left them after a search in PBEsol, and corrected for its size, with the 4f electrons of Nd held in the core, as many as Nd³⁺ has", "program": "VASP 6.6.1, with our DFT code for the band gap and the permittivities, and pydefect 0.10.1 for the correction", "known_error": "This sort of defect wasn't checked systematically, but donors' levels deeper than 0.1 eV were 0.3 eV from measured ones on average, and anion vacancies' 0.5 eV; any level at which the 4f shell of Nd gains or loses an electron is missing, and so is any charge that needs one."}, "notes": ["Charges from +4 to −2 were calculated, in a supercell of 60 atoms whose images lie 10.1 Å apart. There, at one mean-value k-point, away from Γ, VASP relaxed 22 defect structures with PBEsol, and then, with r²SCAN, the best at each charge that the defect held. A relaxation stops, often at its first step in the second functional, once it is predicted to gain under 4 meV more in the first or 8 meV in the second, and that gain is counted. One that runs out of steps may have up to 50 meV left. The size correction (after Kumagai and Oba) uses a static permittivity of 14.9 to 16.6 by axis.", "An electron that might trap itself beside it wasn't sought.", "The remaining notes are on the crystal's structure and ground state.", "The gap in r²SCAN is typically 20 to 30% too narrow, by our tests."], "caution": "Some of these results are doubtful; see the notes after them.", "structure": {"cell": {"a": 10.145, "c": 11.787}, "sites": [["La", "18f", 0.0384, 0.2661, 0.2089], ["Y", "3a", 0, 0, 0], ["Y", "3b", 0, 0, 0.5], ["O", "18f", 0.0274, 0.1845, 0.8776], ["O", "18f", 0.0303, 0.2121, 0.4056]], "relaxed_in": "r²SCAN", "starting_structure": "a calculated one from the Alexandria database"}, "values": {"stable_charges": null, "transition_levels": null}, "ground_state": {"method": "r²SCAN", "program": "our DFT code", "energy_above_hull_meV_per_atom": 4, "magnetic_order": "none"}, "notes_on_the_results": {"notes": ["VASP then ran HSE06 on four of the defect's structures and on the perfect cell, with the atoms held. Those are the states that were stable in r²SCAN or might become so, and the hybrid hasn't tested any other charge. The valence-band top is the perfect cell's highest level, moved by r²SCAN's step from its k-point to the true top, and the gap of 5.4 eV is HSE06's by our DFT code.", "Its levels in HSE06 aren't settled, since the study in r²SCAN, with self-interaction taken out, traps a hole on it, and the hybrid binds it less than that study does, and by under 0.6 eV if at all, on a structure from that study.", "Counting from the valence-band top, the study from r²SCAN's energies, in the same gap, has (+1/0) at 0.53 eV; (0/−2) unsettled at 5.21 eV. That study's energy at a charge of +1 isn't plain r²SCAN's, whose self-interaction tends to spread a carrier. The trapped hole's energy is taken from its orbital, as calculated in the same structure without that carrier. Not all of that study's levels are settled.", "These further numbers aren't settled. By HSE06's own states, at +2, +1, 0 and −2, the metastable (+1/0) lies 0.20 eV above the valence-band top, (+2/0) lies 0.42 eV above the valence-band top and (0/−2) lies 0.05 eV below the conduction-band bottom.", "The remaining notes are on the crystal's structure and ground state.", "Learned potentials relaxed some other structures of this formula and put them higher, and DFT didn't calculate them, so one may still be lower."]}, "run_times": {"this_property": ["Our DFT code, r²SCAN single point (20 atoms, 32 k-points): 11 s on 4 vCPUs (Intel Xeon 6975P-C).", "Our DFT code, HSE06 single point with band energies (20 atoms, 3×3×3 k-mesh, bands at 1 k-point): 72 s on 16 vCPUs (AMD EPYC).", "Our DFT code, r²SCAN single point with band energies (20 atoms, 54 k-points, bands at 4 k-points): 6 s on 16 vCPUs (AMD EPYC).", "Our DFT code, r²SCAN DFPT Γ-point phonons, permittivity and Born charges with their ground state (20 atoms, 32 k-points, further k-points of its own for the field's response): 32 s on 16 vCPUs (AMD EPYC).", "pydefect, finite-size charge corrections, 33 runs: 2 to 5 s each on 4 vCPUs (AMD EPYC), summing to 84 s.", "Its runs, timed or not, include those on the perfect crystal, and the semilocal search for the defect's structures."]}}